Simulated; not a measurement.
{"formula": "CaCO3", "space_group": "P321", "property": "refractive index and optical absorption", "method": {"name": "r²SCAN by independent particles, moved to HSE06's gap, without excitons, local fields, phonons or spin–orbit coupling", "program": "dft", "known_error": "In our tests on 54 crystals with direct gaps over 1.2 eV, it missed the refractive index measured below the gap by 3% on average, while Abbe numbers were about a quarter too high, and absorption near the edge was often only half the measured."}, "notes": ["Local fields, which are strong in a molecule or a molecular ion, would lower the index most along its bonds, and can halve the birefringence, though they hardly changed a carbonate's.", "The onsets share the error of HSE06's gap. In our tests on 19 crystals other than halides to which it gave over 6 eV, HSE06 missed the measured gap, mostly an edge of absorption, by 0.65 eV on average, and was usually too narrow.", "Coordinates of k are in the reciprocal axes of the conventional cell.", "The remaining notes are on the crystal's structure and ground state.", "The gap in r²SCAN is typically 20 to 30% too narrow, by our tests."], "values": {"refractive_index_at_long_wavelengths": 1.61, "electronic_permittivity": 2.6, "refractive_index_at_589_nm": 1.62, "refractive_index_at_589_nm_by_polarisation": {"across c": 1.68, "along c": 1.51}, "birefringence_at_long_wavelengths": 0.155, "birefringence_at_589_nm": 0.163, "abbe_number": 67, "onset_of_direct_absorption_at_1_per_μm_eV": 7.56, "onset_above_band_gap_eV": 0.52, "onset_of_direct_absorption_at_10_per_μm_eV": 7.67, "direct_absorption_at_589_nm_per_μm": 0, "efficiency_of_an_ideal_solar_cell_0.5_μm_thick_by_direct_absorption_percent": 0.0}, "measured": ["Measured on CaCO3 (R-3c): electronic permittivity 2.17 (along c, infrared reflectance).", "Measured on CaCO3 (R-3c): electronic permittivity 2.63 (in the basal plane, infrared reflectance).", "Measured on CaCO3 (calcite, R-3c): electronic permittivity 2.683 (in the basal plane, extrapolated from visible refractive index, refractive index dispersion).", "Measured on CaCO3 (calcite): refractive index 1.658 (at 589 nm, one index of a birefringent crystal).", "Measured on CaCO3 (μ-CaCO3 (vaterite)): refractive index 1.55 (in the basal plane).", "Measured on CaCO3 (calcite, R-3c): refractive index 1.486 (single crystal, at 630 nm, along c).", "Measured on CaCO3 (calcite, R-3c): refractive index 1.658 (at 580 nm, in the basal plane).", "Measured on CaCO3 (vaterite): refractive index 1.645 (single crystal, at 589 nm, along c).", "Measured on CaCO3 (hexagonal): refractive index 1.6584 (single crystal, at 589 nm, in the basal plane, 298 K).", "Measured on CaCO3 (phase not stated): refractive index 1.486 (single crystal, at 589 nm, along c, uniaxial negative polymorph).", "Measured on CaCO3 (calcite, R-3c): size of the birefringence 0.17 (at 589 nm).", "Measured on CaCO3 (calcite, R-3c): size of the birefringence 0.172 (optically negative).", "Measured on CaCO3 (calcite, R-3c): size of the birefringence 0.17 (single crystal, visible light)."], "structure": {"cell": {"a": 4.978, "c": 8.618}, "sites": [["Ca", "1a", 0, 0, 0], ["Ca", "2d", "1/3", "2/3", 0.3347], ["C", "1b", 0, 0, 0.5], ["C", "2d", "1/3", "2/3", 0.8296], ["O", "3f", 0.7417, 0, 0.5], ["O", "6g", 0.077, 0.4063, 0.8297]], "relaxed_in": "r²SCAN", "starting_structure": "a calculated one from the Materials Project"}, "ground_state": {"method": "r²SCAN", "program": "dft", "energy_above_hull_meV_per_atom": 8, "magnetic_order": "none"}, "notes_on_the_results": {"notes": ["Every transition is moved up by 1.41 eV, which makes the least direct gap 7.41 eV, as in HSE06. The band gap in HSE06 is 7.04 eV, and without phonons nothing is absorbed between the two.", "The transition across r²SCAN's least direct gap, at a point near k = (0, 0.49, 0.26), is forbidden or nearly so: its Kane energy 2|p|²/m is under 0.01 eV. The first transition at that point whose mean Kane energy is 1 eV or more lies 1.49 eV higher.", "Some polarisation reaches 1 per μm at 7.56 eV, and at 7.64 eV all of them do, a spread of 0.08 eV. By axis, it is first reached at 7.56 eV across c and 7.64 eV along c.", "Up to 14 eV, the mean ε₂, smoothed, has peaks of 0.48 at 7.8 eV, 5.1 at 9.4 eV and 2.8 at 10.5 eV.", "The remaining notes are on the crystal's structure and ground state.", "The crystal's relaxation began in space group C2 with 15 atoms in the primitive cell, and ended within 0.03 Å of the higher symmetry of space group P321.", "The crystal lies 8 meV per atom above another structure of this formula, a measured one (COD 9000965) in space group R-3c."]}, "run_times": {"this_property": ["HSE06 single point with band energies (15 atoms, 36 k-points, bands at 7 k-points): 21 s on 16 vCPUs (AMD EPYC).", "r²SCAN single point with independent-particle optics, 2 runs (15 atoms, 96 k-points): 22 s (1 k-point for the optics, 45 empty bands) and 5.4 min (60 empty bands) on 4 vCPUs (AMD EPYC).", "Together these used 29 vCPU-minutes."]}}